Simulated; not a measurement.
{"formula": "CaAg4F6", "space_group": "P1", "property": "elastic stiffness", "method": {"name": "r²SCAN, from the stresses under strains of about 1% with the atoms relaxed, at 0 K", "program": "dft", "known_error": "In our tests of r²SCAN on semiconductors and insulators without moments, the bulk modulus was typically 6% from the measured one (167 crystals), and the shear modulus 4%, mostly too high (57)."}, "notes": ["The constants are the independent ones, in Voigt's notation, with x along a and y in the plane of a and b.", "The first three moduli are a polycrystal's, as Hill's means of Reuss's and Voigt's bounds, and they give the sound speeds and the Debye temperature. The hydrostatic bulk modulus is a single crystal's, in the limit of zero pressure. The minimum conductivity is Cahill's estimate of what vibrations alone would carry in the same solid fully disordered, at high temperature, and isn't the crystal's.", "An elastically stable crystal can still have unstable vibrations.", "The remaining notes are on the crystal's structure and ground state.", "r²SCAN puts Cu's and Ag's filled d levels too high, so such a compound's gap is typically 1 to 2 eV too narrow, and can close."], "caution": "Some of these results are doubtful; see the notes after them.", "structure": {"cell": {"a": 3.437, "b": 6.645, "c": 7.071, "alpha": 94.15, "beta": 100.74, "gamma": 92.84}, "sites": [["Ag", "1a", 0, 0, 0], ["Ag", "1a", -0.1061, 0.3175, 0.67], ["Ag", "1a", 0.5626, 0.6066, 0.9673], ["Ag", "1a", 0.6394, 0.2778, 0.2509], ["Ca", "1a", 0.3336, 0.808, 0.514], ["F", "1a", -0.1791, 0.0037, 0.4287], ["F", "1a", 0.0619, 0.3574, 1.0188], ["F", "1a", 0.4541, 0.0646, 0.7659], ["F", "1a", 0.2067, 0.7574, 0.1833], ["F", "1a", 0.2684, 0.4583, 0.4538], ["F", "1a", 0.9, 0.7034, 0.7103]], "relaxed_in": "r²SCAN", "starting_structure": "a calculated one from the Alexandria database"}, "values": {"bulk_modulus_GPa": 68.9, "shear_modulus_GPa": 9.1, "young_modulus_GPa": 26.1, "poisson_ratio": 0.44, "elastically_stable": true, "elastic_constants_GPa": {"C11": 85.4, "C12": 59.4, "C13": 59.1, "C22": 101, "C23": 69.6, "C33": 92.7, "C44": 14.9, "C55": 10.9, "C66": 11.1, "C14": -6.2, "C15": -5.5, "C16": -1.7, "C24": -7.9, "C25": -3.5, "C26": 3.5, "C34": -8.9, "C35": -0.9, "C36": -5.4, "C45": -1.7, "C46": -0.6, "C56": 8.2}, "density_g_per_cm3": 6.16, "hydrostatic_bulk_modulus_GPa": 65.1, "bulk_modulus_bounds_GPa": [65.1, 72.8], "shear_modulus_bounds_GPa": [4.7, 13.4], "universal_anisotropy_index": 9.4, "bulk_over_shear_modulus": 7.6, "young_moduli_along_x_y_z_GPa": [38.8, 27.6, 21.3], "linear_compressibilities_along_x_y_z_per_TPa": [7.86, 5.16, 2.33], "longitudinal_sound_speed_km_per_s": 3.63, "transverse_sound_speed_km_per_s": 1.21, "mean_sound_speed_km_per_s": 1.38, "debye_temperature_K": 169, "minimum_lattice_thermal_conductivity_W_per_m_K": 0.57}, "ground_state": {"method": "r²SCAN", "program": "dft", "energy_above_hull_meV_per_atom": 52, "magnetic_order": "none"}, "notes_on_the_results": {"notes": ["The crystal is so anisotropic that its polycrystal's shear modulus, and what follows from that, is only a rough guide. The stiffness against a strain in the proportions ε₁ = ε₄ = −0.1, ε₂ = −0.2, ε₃ = 0.3, ε₅ = −1, ε₆ = 1 is so near zero that a small error could make the crystal unstable.", "With so soft a strain, the shear modulus, and all that follows from that, is rough.", "The remaining notes are on the crystal's structure and ground state.", "The crystal's relaxation moved far from the starting structure."]}, "run_times": {"this_property": ["r²SCAN relaxation in a fixed cell for the elastic constants, 13 runs (11 atoms, 126 k-points): from 12 s (1 step) to 25 s (5 steps) on 16 vCPUs (AMD EPYC), summing to 4.4 min."]}}